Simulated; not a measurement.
{"material": "amorphous As₁₉Si₁₈Sb₅Se₅₈", "family": "infrared chalcogenide glasses", "design": {"base": "Se", "second": "Sb", "second_percent": 5, "third": "As", "third_percent": 19, "fourth": "Si", "fourth_percent": 18}, "nominal_atomic_percent": {"As": 19.0, "Sb": 5.0, "Se": 58.0, "Si": 18.0}, "method": "One cell of this glass, which learned potentials quenched from the melt and DFT then relaxed. One cell's values scatter about the glass's. The melts were cooled under a load, which was chosen to bring six trial glasses near their measured densities. So fast a quench leaves more disorder than a real glass has, and the composition may really crystallise or unmix. VASP then calculated the cells in r²SCAN+rVV10 at one k-point, without spin. A cell counts as relaxed if no force is over 0.15 eV/Å. A learned potential proposes how the ions follow a strain or a field, and directions in which it slides are pinned. That can leave one cell's modulus a fifth too high. The moduli are Voigt's averages, an upper bound. Neighbours are counted within 0.4 Å of the sum of their covalent radii but not across four-membered rings, and their means are over the atoms. The mean bond length averages each kind of bond's median. The formation energy is from the elements' crystals and molecules, whose runs had their own cutoff and k-meshes, with no correction. The electrons' responses are plain r²SCAN's. The spectrum is of independent electrons on a finer mesh, with the empty bands raised by HSE06's shift. Tauc's line is fitted where α is 100,000 to 400,000 per cm. The index is at 1550 nm, from that spectrum alone. The index leaves out the defects' absorption, below the Tauc gap or under 0.25 eV in r²SCAN. A nearly gapless cell's index can be a fifth from the others'.", "check_against_measurements": {"summary": "Against measurements on chalcogenide films and glasses, this method's mean error, and its root-mean-square error in a change, were: density 3% low and 4% (32 cases, and 1 with no value); Young's modulus 14% low and 20% (32 cases); index 7% high and 11% (18 cases); dielectric constant κ 4% high and 24% (8 cases, and 2 with no value); Tauc gap 22% low and 29% (27 cases). Over amorphous materials of all sorts, they were 1% high and 2% for 50 bond lengths, and 1% high and 13% for 53 coordination numbers. Between like materials the Tauc gap did no better than predicting no change. There were too few cases to judge dielectric constant κ. No formation energy or thermal conductivity was compared.", "properties": {"density": {"bar": "met", "least_change_taken_as_resolved": "10%"}, "Young's modulus": {"bar": "missed, with an error in a change of 20%, against a bar of 13% and 44% for predicting no change", "least_change_taken_as_resolved": "22%"}, "refractive index": {"bar": "missed, with an error in a change of 11%, against a bar of 3.5% and 22% for predicting no change", "least_change_taken_as_resolved": "13%"}, "mean bond length": {"bar": "missed, with an error in a change of 2.7% among films, against a bar of 2% and 22% for predicting no change", "least_change_taken_as_resolved": "4%"}, "mean coordination number": {"bar": "missed, with an error in a change of 13% (15% among films), against a bar of 10% and 69% for predicting no change", "least_change_taken_as_resolved": "17%"}}, "failed": {"Tauc gap, between like materials": "an error in a change of 29%, against a bar of 9% and 24% for predicting no change"}}, "atoms_in_the_cell": {"As": 19, "Sb": 5, "Se": 58, "Si": 18}, "density_g_per_cm3": 4.061, "youngs_modulus_gpa": 17.837, "mean_coordination": 2.64, "mean_bond_length_angstrom": 2.391, "formation_energy_ev_per_atom": -0.239, "bulk_modulus_gpa": 13.533, "shear_modulus_gpa": 6.966, "failures": [], "structure_from_the_learned_potential": {"cubic_cell_side_angstrom": 14.222, "positions_angstrom": {"As": [[11.008, 12.005, 9.403], [10.837, 10.36, 11.275], [2.415, 0.486, 13.763], [3.53, 4.295, 9.423], [2.54, 11.131, 13.183], [3.122, 8.332, 0.856], [8.872, 8.449, 8.763], [10.669, 0.37, 1.66], [11.232, 8.526, 9.657], [14.14, 10.096, 9.048], [0.132, 4.881, 5.338], [11.957, 10.181, 7.948], [3.658, 13.159, 12.274], [9.877, 2.103, 6.786], [12.202, 13.129, 3.05], [11.727, 2.765, 8.279], [4.559, 9.726, 13.468], [2.794, 2.095, 3.581], [8.216, 9.221, 2.599]], "Sb": [[6.162, 1.711, 7.925], [9.0, 0.211, 10.604], [1.77, 5.533, 3.293], [1.383, 11.538, 7.375], [13.36, 10.899, 12.157]], "Se": [[3.674, 2.15, 8.36], [8.726, 11.618, 8.551], [2.997, 5.683, 7.495], [7.205, 9.625, 4.789], [6.981, 7.038, 13.883], [8.016, 12.957, 4.984], [6.221, 5.942, 5.647], [8.578, 6.85, 3.092], [3.624, 8.26, 11.131], [8.495, 13.522, 1.377], [1.386, 3.033, 1.965], [6.001, 4.11, 1.341], [13.846, 0.58, 2.283], [2.496, 13.07, 10.135], [10.638, 8.279, 0.004], [13.147, 6.998, 4.973], [5.841, 5.042, 9.338], [0.72, 8.023, 8.205], [1.28, 1.726, 5.543], [11.271, 4.919, 11.622], [5.783, 11.179, 0.957], [13.996, 13.532, 7.899], [4.818, 7.735, 2.495], [13.174, 13.692, 11.618], [9.673, 4.357, 0.68], [3.788, 4.189, 4.21], [8.191, 12.452, 12.25], [6.189, 1.434, 3.85], [0.618, 2.132, 9.694], [6.475, 0.892, 10.379], [3.25, 6.147, 14.051], [12.601, 3.61, 4.278], [9.117, 4.142, 5.841], [4.414, 0.469, 0.913], [13.605, 2.396, 13.273], [4.122, 12.448, 4.069], [10.174, 1.339, 12.69], [2.551, 7.663, 5.016], [5.069, 13.692, 7.08], [13.157, 5.524, 0.741], [3.126, 2.476, 12.56], [13.555, 9.002, 1.865], [9.867, 7.658, 6.306], [2.103, 11.786, 1.251], [8.72, 6.049, 9.244], [11.931, 11.84, 0.118], [5.372, 11.442, 9.877], [9.475, 2.743, 9.131], [12.078, 5.095, 7.905], [10.321, 10.298, 3.213], [0.696, 5.179, 11.53], [7.507, 8.966, 11.041], [5.463, 8.645, 7.817], [0.078, 10.486, 5.337], [7.653, 3.931, 12.054], [9.777, 1.883, 3.349], [12.19, 14.178, 5.23], [13.974, 8.153, 12.458]], "Si": [[0.456, 14.07, 10.027], [5.29, 9.154, 10.058], [5.828, 13.69, 4.967], [5.236, 6.2, 0.891], [8.148, 0.328, 3.354], [7.605, 4.857, 14.124], [4.198, 12.542, 1.76], [7.545, 11.239, 10.499], [9.782, 3.569, 12.754], [11.54, 9.934, 1.306], [1.029, 2.934, 11.786], [5.136, 6.402, 7.644], [13.604, 1.537, 4.339], [13.166, 4.593, 12.879], [9.933, 5.611, 7.373], [7.819, 7.482, 5.122], [0.581, 8.302, 5.877], [12.885, 7.7, 0.108]]}}, "structure_relaxed_by_dft": {"cubic_cell_side_angstrom": 14.278, "positions_angstrom": {"As": [[11.036, 12.121, 9.479], [10.942, 10.444, 11.319], [2.297, 0.371, 13.663], [3.589, 4.145, 9.291], [2.671, 11.028, 13.171], [3.506, 8.797, 1.428], [9.01, 8.452, 8.835], [10.537, 0.851, 1.728], [11.377, 8.612, 9.69], [14.208, 10.1, 8.976], [14.123, 5.056, 5.036], [11.965, 10.332, 7.974], [3.683, 13.138, 12.262], [10.091, 2.013, 7.205], [12.071, 13.416, 2.921], [11.712, 2.791, 8.976], [4.783, 9.855, 13.808], [2.767, 2.282, 3.504], [8.482, 9.214, 2.768]], "Sb": [[6.223, 1.489, 7.9], [8.919, 0.178, 10.68], [1.805, 5.581, 3.069], [1.397, 11.515, 7.266], [13.417, 10.976, 12.252]], "Se": [[3.745, 2.101, 8.015], [8.729, 11.675, 8.635], [3.154, 5.757, 7.535], [7.583, 9.524, 5.026], [6.88, 6.932, 13.907], [7.665, 12.75, 4.512], [6.501, 5.822, 5.719], [8.918, 6.835, 3.185], [3.87, 8.053, 11.376], [8.388, 14.121, 1.144], [1.529, 3.208, 1.723], [5.884, 4.11, 1.438], [13.86, 0.619, 2.147], [2.604, 13.079, 10.067], [10.661, 8.352, 0.08], [13.034, 7.161, 4.674], [5.926, 4.838, 9.371], [0.484, 8.016, 7.916], [1.164, 2.049, 5.425], [11.204, 4.976, 11.854], [5.683, 11.335, 1.305], [14.171, 13.581, 7.773], [5.256, 7.8, 2.795], [13.288, 13.69, 11.479], [9.585, 4.234, 0.813], [3.75, 4.39, 4.201], [8.176, 12.475, 12.332], [5.947, 1.42, 3.96], [0.628, 2.09, 9.625], [6.378, 0.8, 10.41], [3.056, 6.55, 0.47], [12.595, 3.733, 3.825], [9.56, 4.018, 6.035], [4.208, 0.502, 0.888], [13.635, 2.381, 13.238], [3.677, 12.672, 4.101], [10.314, 1.281, 12.68], [2.437, 7.763, 4.758], [5.129, 13.496, 7.125], [13.257, 5.58, 0.712], [3.083, 2.322, 12.415], [13.727, 9.081, 1.664], [10.137, 7.544, 6.49], [1.934, 11.859, 1.066], [8.83, 6.06, 9.382], [11.96, 11.96, 0.09], [5.394, 11.271, 10.026], [9.316, 2.865, 9.349], [12.307, 5.01, 8.235], [10.57, 10.387, 3.261], [0.678, 5.167, 11.542], [7.709, 8.938, 11.127], [5.667, 8.52, 7.96], [0.012, 10.64, 5.194], [7.651, 3.787, 12.218], [9.515, 1.871, 3.679], [12.234, 0.133, 5.161], [13.831, 8.107, 12.317]], "Si": [[0.556, 14.062, 9.93], [5.452, 8.973, 10.219], [5.588, 13.64, 4.922], [5.293, 6.278, 1.121], [7.882, 0.385, 3.283], [7.533, 4.763, 14.261], [3.929, 12.683, 1.81], [7.597, 11.22, 10.576], [9.794, 3.476, 12.925], [11.666, 10.031, 1.274], [0.991, 2.907, 11.722], [5.355, 6.281, 7.698], [13.614, 1.65, 4.172], [13.209, 4.592, 12.919], [10.173, 5.532, 7.617], [8.135, 7.345, 5.255], [0.459, 8.436, 5.628], [12.905, 7.731, 14.274]]}}, "run_times": ["melt and quench on a learned NEP in LAMMPS, and an anneal on PET-MAD-S 1.6, 6 runs (100 atoms): 795 to 1,270 s each on 4 vCPUs (AMD EPYC, Intel Xeon).", "r²SCAN+rVV10 relaxation in VASP, 6 runs (100 atoms): 306 to 1,248 s each on 16 vCPUs (AMD EPYC, Intel Xeon).", "r²SCAN response to a field in VASP, 4 runs (100 atoms): 903 to 1,948 s each on 16 vCPUs (AMD EPYC, Intel Xeon).", "r²SCAN+rVV10 force constants in VASP, 4 runs (100 atoms): 436 to 678 s each on 16 vCPUs (AMD EPYC, Intel Xeon).", "r²SCAN+rVV10 elastic constants in VASP, 6 runs (100 atoms): 679 to 5,101 s each on 16 vCPUs (AMD EPYC, Intel Xeon).", "HSE06 levels in VASP, 4 runs (100 atoms): 177 to 421 s each on 16 vCPUs (AMD EPYC, Intel Xeon).", "r²SCAN optical spectrum in VASP, 4 runs (100 atoms): 433 to 628 s each on 16 vCPUs (AMD EPYC, Intel Xeon)."]}